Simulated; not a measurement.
{"formula": "Cs6HCl2F3", "space_group": "C2/m", "property": "relaxed structure and formation energy", "method": {"name": "r²SCAN+rVV10", "program": "dft"}, "notes": ["A learned potential took the relaxation's first steps, and DFT finished it. No distortion of lower symmetry was looked for, except any that an order of spins or orbitals brings, so the crystal may be unstable against one.", "The hull is built from a list of measured and predicted phases of these elements, in the same method. Most of those were relaxed by a learned potential and then loosely by DFT, which in a few left the potential's cell as it was.", "A label such as Cs1 counts that element's sites, in the structure's order.", "The formation energy is relative to bcc Cs, H₂ molecules, Cl₂ molecules and F₂ molecules.", "Our list of phases has no other structure of this formula, so none was compared.", "The gap in r²SCAN+rVV10 is typically 20 to 30% too narrow, by our tests."], "structure": {"cell": {"a": 19.649, "b": 4.43, "c": 9.062, "beta": 104.81}, "sites": [["Cs", "4i", 0.1558, 0, 0.6088], ["Cs", "4i", 0.171, 0, 0.0584], ["Cs", "4i", 0.4914, 0, 0.2548], ["H", "2a", 0, 0, 0], ["Cl", "4i", 0.3325, 0, 0.6645], ["F", "2c", 0, 0, 0.5], ["F", "4i", 0.3329, 0, 0.162]], "relaxed_in": "r²SCAN+rVV10", "before_relaxation": {"source": "a calculated one from the Alexandria database", "space_group": "C2/m", "cell": {"a": 20.104, "b": 4.562, "c": 9.253, "beta": 104.15}, "sites": [["Cs", "4i", 0.1564, 0, 0.6039], ["Cs", "4i", 0.1693, 0, 0.0598], ["Cs", "4i", 0.4931, 0, 0.2515], ["H", "2a", 0, 0, 0], ["Cl", "4i", 0.3327, 0, 0.6668], ["F", "2c", 0, 0, 0.5], ["F", "4i", 0.3356, 0, 0.1624]]}}, "values": {"formation_energy_eV_per_atom": -2.251, "energy_above_hull_meV_per_atom": 39, "cohesive_energy_eV_per_atom": 3.27, "band_gap_eV": 3.63, "gap_is_direct": false, "least_direct_gap_eV": 3.68, "density_g_per_cm3": 4.03, "volume_Å3_per_atom": 31.78, "magnetic_order": "none", "dimensions_of_bonding": 3, "is_polar": false, "nearest_neighbours_Å": {"Cs–F": 2.97, "Cs–H": 3.24, "Cs–Cl": 3.35}, "neighbours": {"Cs1": "3 F (1 at 2.97 and 2 at 3.01 Å) and 3 Cl (2 at 3.37 and 1 at 3.38 Å) [CsF₃Cl₃ octahedron, angles 81 to 97°]", "Cs2": "3 F (2 at 2.97 and 1 at 3.08 Å), 1 H at 3.26 Å and 2 Cl at 3.36 Å [CsF₃HCl₂ octahedron, uneven bonds, angles 82 to 96°]", "Cs3": "3 F (1 at 3.01 and 2 at 3.11 Å), 2 H at 3.24 Å and 1 Cl at 3.35 Å [CsF₃H₂Cl octahedron, uneven bonds, angles 85 to 94°]", "H": "6 Cs (4 at 3.24 and 2 at 3.26 Å)", "Cl": "6 Cs at 3.35 to 3.38 Å", "F1": "6 Cs (2 at 2.97 and 4 at 3.11 Å)", "F2": "6 Cs (2 at 2.97, 3 at 3.01 and 1 at 3.08 Å)"}, "lowest_mixture_of_other_formulas": [{"formula": "CsF", "space_group": "Fm-3m", "share_of_atoms": 0.5, "formation_energy_eV_per_atom": -2.919, "structure_is_from": "the Materials Project"}, {"formula": "CsCl", "space_group": "Pm-3m", "share_of_atoms": 0.333, "formation_energy_eV_per_atom": -2.341, "structure_is_from": "the Materials Project"}, {"formula": "CsH", "space_group": "Pm-3m", "share_of_atoms": 0.167, "formation_energy_eV_per_atom": -0.3, "structure_is_from": "the Materials Project"}], "energy_above_that_mixture_meV_per_atom": 39}, "notes_on_the_results": {"notes": ["The CsH in the mixture lies 7 meV per atom below a measured form, which is in space group Fm-3m (COD 9008622).", "No moments survive from a start with parallel spins.", "The band gap is indirect, from the zone-boundary point k = (0.5, 0.5, −0.5) to the zone-boundary point k = (1, 0, 0). The least direct gap lies at the zone-boundary point k = (0.5, 0.5, 0). Here k is in the reciprocal axes of the conventional cell."], "on_the_method": {"known_error": "On compounds with a large volume per atom in our tests, it missed measured formation enthalpies by 0.06 eV per atom and volumes by 1.7% on average. Its competing phases and elements may have used any of our builds. Put on one zero, their energies agreed within 0.13 meV per atom in nine of ten, but about one magnetic run in fifty ended in another state."}}, "run_times": {"relaxation_and_ground_state": ["The learned potential PET-MAD, first guess at the structure, which DFT may not use (12 atoms): 14 s on 4 vCPUs (AMD EPYC).", "r²SCAN+rVV10 single point (12 atoms, 24 k-points, spin-polarised): 23 s on 4 vCPUs (Intel Xeon).", "r²SCAN+rVV10 relaxation, 2 runs (12 atoms): 5 s (24 k-points, 6 steps) and 13 s (108 k-points, 2 steps) on 16 vCPUs.", "r²SCAN+rVV10 single point with band energies, 2 runs (12 atoms, 24 k-points): 5 s (bands at 51 k-points) and 10 s (bands at 66 k-points) on 16 vCPUs.", "Together these used 11 vCPU-minutes."]}}